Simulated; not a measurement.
{"series": "NH₃ splitting across the bonds of borophosphosilicate glass with three B and two P to 14 Si", "what_changes": "the bond", "about": "These values are gathered from the members' own records, and the series may have further members that aren't given here. A pair of members is compared in the methods that have both. The methods disagree on it if two put it in opposite orders, each by more than any stated margin, and it's otherwise too close to tell if one is within that margin. Signs are counted likewise. A percentage is null where the mean size is within the margin. Agreement between methods doesn't show that they're right.", "quantities": [{"quantity": "the lowest top over the free gas, in eV", "methods_and_checks": ["Plane-wave PAW DFT in VASP 6.6.1, at Γ, in periodic amorphous cells with no surface, which a learned potential quenched or annealed and DFT relaxed. The learned potential PET-MAD searched the bonds, and r²SCAN+rVV10 repeated a few. The other methods are single points at its structures. A molecule H–Y splits across a bond M–X, to give M–Y and X–H. It reacts, with no second one to help it, and energies have no zero-point term. A top is a path's highest saddle, and its barrier counts from the lowest minimum found before it, inside the film. A lowest value is among the few bonds that DFT repeated, and a typical one is a mean over about three near the potential's median. Energies over the free gas include the strain of making room in a cell of fixed volume, which a surface would spare, and which can outweigh the bonds' own energies in a dense film or for a large molecule. At a metal, Y usually ends among several cations, of which M is only one and needn't be the nearest, so a film's different bonds can give much the same products. In a silicate X may have no second Si, so that the reaction there cuts no bridge between two Si. These reactions missed our thin check against measurements: the lowest energies of reaction were about 1.1 eV (530%) too low, the measured ones lay between our lowest and typical ones, and one of three orders was wrong. In small molecules all four functionals put such tops about 0.2 eV (15%) under CCSD(T)'s, so their agreement doesn't bound the error. A typical value is also unsure by about 0.2 eV (11 to 27%), from the choice of bonds. In films with a metal, a harder search moved values by up to 0.4 eV (about half their size), and a large molecule's typical ones by far more."], "members": [{"member": "B–O", "r²SCAN+rVV10": 0.05, "r²SCAN": 0.31, "rev-vdW-DF2": 0.1, "PBE0-D3(BJ)": 0.12}, {"member": "P=O", "note": "M and X stay bonded.", "r²SCAN+rVV10": 0.65, "r²SCAN": 0.92, "rev-vdW-DF2": 0.8, "PBE0-D3(BJ)": 0.63}, {"member": "P–O", "r²SCAN+rVV10": 0.96, "r²SCAN": 1.21, "rev-vdW-DF2": 0.79, "PBE0-D3(BJ)": 1.04}, {"member": "Si–O", "r²SCAN+rVV10": 0.1, "r²SCAN": 0.33, "rev-vdW-DF2": 0.08, "PBE0-D3(BJ)": 0.1}], "agreement": {"margin": 0.1, "all methods": {"on_each_member's_sign": {"agree": 2, "disagree": 0, "too_close_to_tell": 2}, "on_each_pair's_order": {"agree": 4, "disagree": 0, "too_close_to_tell": 2}}, "r²SCAN against r²SCAN+rVV10": {"on_each_member's_sign": {"agree": 2, "disagree": 0, "too_close_to_tell": 2}, "on_each_pair's_order": {"agree": 5, "disagree": 0, "too_close_to_tell": 1}, "mean_difference": 0.253, "mean_absolute_difference_as_percent_of_the_mean_size": 57.4, "mean_absolute_difference_in_changes_between_members_as_percent_of_their_mean_size": 4.0}, "rev-vdW-DF2 against r²SCAN+rVV10": {"on_each_member's_sign": {"agree": 2, "disagree": 0, "too_close_to_tell": 2}, "on_each_pair's_order": {"agree": 4, "disagree": 0, "too_close_to_tell": 2}, "mean_difference": 0.0025, "mean_absolute_difference_as_percent_of_the_mean_size": 22.2, "mean_absolute_difference_in_changes_between_members_as_percent_of_their_mean_size": 31.4}, "PBE0-D3(BJ) against r²SCAN+rVV10": {"on_each_member's_sign": {"agree": 2, "disagree": 0, "too_close_to_tell": 2}, "on_each_pair's_order": {"agree": 5, "disagree": 0, "too_close_to_tell": 1}, "mean_difference": 0.0325, "mean_absolute_difference_as_percent_of_the_mean_size": 9.7, "mean_absolute_difference_in_changes_between_members_as_percent_of_their_mean_size": 11.3}}}, {"quantity": "the barrier at the bond with the lowest top, in eV", "methods_and_checks": ["Plane-wave PAW DFT in VASP 6.6.1, at Γ, in periodic amorphous cells with no surface, which a learned potential quenched or annealed and DFT relaxed. The learned potential PET-MAD searched the bonds, and r²SCAN+rVV10 repeated a few. The other methods are single points at its structures. A molecule H–Y splits across a bond M–X, to give M–Y and X–H. It reacts, with no second one to help it, and energies have no zero-point term. A top is a path's highest saddle, and its barrier counts from the lowest minimum found before it, inside the film. A lowest value is among the few bonds that DFT repeated, and a typical one is a mean over about three near the potential's median. Energies over the free gas include the strain of making room in a cell of fixed volume, which a surface would spare, and which can outweigh the bonds' own energies in a dense film or for a large molecule. At a metal, Y usually ends among several cations, of which M is only one and needn't be the nearest, so a film's different bonds can give much the same products. In a silicate X may have no second Si, so that the reaction there cuts no bridge between two Si. These reactions missed our thin check against measurements: the lowest energies of reaction were about 1.1 eV (530%) too low, the measured ones lay between our lowest and typical ones, and one of three orders was wrong. In small molecules all four functionals put such tops about 0.2 eV (15%) under CCSD(T)'s, so their agreement doesn't bound the error. A typical value is also unsure by about 0.2 eV (11 to 27%), from the choice of bonds. In films with a metal, a harder search moved values by up to 0.4 eV (about half their size), and a large molecule's typical ones by far more."], "members": [{"member": "B–O", "r²SCAN+rVV10": 1.01, "r²SCAN": 1.0, "rev-vdW-DF2": 1.03, "PBE0-D3(BJ)": 1.01}, {"member": "P=O", "note": "M and X stay bonded.", "r²SCAN+rVV10": 1.33, "r²SCAN": 1.34, "rev-vdW-DF2": 1.3, "PBE0-D3(BJ)": 1.35}, {"member": "P–O", "r²SCAN+rVV10": 1.94, "r²SCAN": 1.95, "rev-vdW-DF2": 1.72, "PBE0-D3(BJ)": 2.01}, {"member": "Si–O", "r²SCAN+rVV10": 0.64, "r²SCAN": 0.64, "rev-vdW-DF2": 0.61, "PBE0-D3(BJ)": 0.63}], "agreement": {"margin": 0.1, "all methods": {"on_each_member's_sign": {"agree": 4, "disagree": 0}, "on_each_pair's_order": {"agree": 6, "disagree": 0}}, "r²SCAN against r²SCAN+rVV10": {"on_each_member's_sign": {"agree": 4, "disagree": 0}, "on_each_pair's_order": {"agree": 6, "disagree": 0}, "mean_difference": 0.0025, "mean_absolute_difference_as_percent_of_the_mean_size": 0.6, "mean_absolute_difference_in_changes_between_members_as_percent_of_their_mean_size": 1.7}, "rev-vdW-DF2 against r²SCAN+rVV10": {"on_each_member's_sign": {"agree": 4, "disagree": 0}, "on_each_pair's_order": {"agree": 6, "disagree": 0}, "mean_difference": -0.065, "mean_absolute_difference_as_percent_of_the_mean_size": 6.1, "mean_absolute_difference_in_changes_between_members_as_percent_of_their_mean_size": 17.1}, "PBE0-D3(BJ) against r²SCAN+rVV10": {"on_each_member's_sign": {"agree": 4, "disagree": 0}, "on_each_pair's_order": {"agree": 6, "disagree": 0}, "mean_difference": 0.02, "mean_absolute_difference_as_percent_of_the_mean_size": 2.0, "mean_absolute_difference_in_changes_between_members_as_percent_of_their_mean_size": 6.2}}}, {"quantity": "the lowest energy of reaction, in eV", "methods_and_checks": ["Plane-wave PAW DFT in VASP 6.6.1, at Γ, in periodic amorphous cells with no surface, which a learned potential quenched or annealed and DFT relaxed. The learned potential PET-MAD searched the bonds, and r²SCAN+rVV10 repeated a few. The other methods are single points at its structures. A molecule H–Y splits across a bond M–X, to give M–Y and X–H. It reacts, with no second one to help it, and energies have no zero-point term. A top is a path's highest saddle, and its barrier counts from the lowest minimum found before it, inside the film. A lowest value is among the few bonds that DFT repeated, and a typical one is a mean over about three near the potential's median. Energies over the free gas include the strain of making room in a cell of fixed volume, which a surface would spare, and which can outweigh the bonds' own energies in a dense film or for a large molecule. At a metal, Y usually ends among several cations, of which M is only one and needn't be the nearest, so a film's different bonds can give much the same products. In a silicate X may have no second Si, so that the reaction there cuts no bridge between two Si. These reactions missed our thin check against measurements: the lowest energies of reaction were about 1.1 eV (530%) too low, the measured ones lay between our lowest and typical ones, and one of three orders was wrong. In small molecules all four functionals put such tops about 0.2 eV (15%) under CCSD(T)'s, so their agreement doesn't bound the error. A typical value is also unsure by about 0.2 eV (11 to 27%), from the choice of bonds. In films with a metal, a harder search moved values by up to 0.4 eV (about half their size), and a large molecule's typical ones by far more."], "members": [{"member": "B–O", "r²SCAN+rVV10": -0.76, "r²SCAN": -0.52, "rev-vdW-DF2": -0.68, "PBE0-D3(BJ)": -0.75}, {"member": "P=O", "note": "It leaves out lower products in which X has left M. M and X stay bonded.", "r²SCAN+rVV10": 0.21, "r²SCAN": 0.49, "rev-vdW-DF2": 0.37, "PBE0-D3(BJ)": 0.16}, {"member": "P–O", "r²SCAN+rVV10": -0.69, "r²SCAN": -0.45, "rev-vdW-DF2": -0.57, "PBE0-D3(BJ)": -0.66}, {"member": "Si–O", "r²SCAN+rVV10": -0.25, "r²SCAN": -0.04, "rev-vdW-DF2": -0.08, "PBE0-D3(BJ)": -0.3}], "agreement": {"margin": 0.1, "all methods": {"on_each_member's_sign": {"agree": 3, "disagree": 0, "too_close_to_tell": 1}, "on_each_pair's_order": {"agree": 5, "disagree": 0, "too_close_to_tell": 1}}, "r²SCAN against r²SCAN+rVV10": {"on_each_member's_sign": {"agree": 3, "disagree": 0, "too_close_to_tell": 1}, "on_each_pair's_order": {"agree": 5, "disagree": 0, "too_close_to_tell": 1}, "mean_difference": 0.242, "mean_absolute_difference_as_percent_of_the_mean_size": 50.8, "mean_absolute_difference_in_changes_between_members_as_percent_of_their_mean_size": 6.3}, "rev-vdW-DF2 against r²SCAN+rVV10": {"on_each_member's_sign": {"agree": 3, "disagree": 0, "too_close_to_tell": 1}, "on_each_pair's_order": {"agree": 5, "disagree": 0, "too_close_to_tell": 1}, "mean_difference": 0.132, "mean_absolute_difference_as_percent_of_the_mean_size": 27.7, "mean_absolute_difference_in_changes_between_members_as_percent_of_their_mean_size": 9.3}, "PBE0-D3(BJ) against r²SCAN+rVV10": {"on_each_member's_sign": {"agree": 4, "disagree": 0}, "on_each_pair's_order": {"agree": 5, "disagree": 0, "too_close_to_tell": 1}, "mean_difference": -0.015, "mean_absolute_difference_as_percent_of_the_mean_size": 7.3, "mean_absolute_difference_in_changes_between_members_as_percent_of_their_mean_size": 9.0}}}, {"quantity": "a typical top over the free gas, in eV", "methods_and_checks": ["Plane-wave PAW DFT in VASP 6.6.1, at Γ, in periodic amorphous cells with no surface, which a learned potential quenched or annealed and DFT relaxed. The learned potential PET-MAD searched the bonds, and r²SCAN+rVV10 repeated a few. The other methods are single points at its structures. A molecule H–Y splits across a bond M–X, to give M–Y and X–H. It reacts, with no second one to help it, and energies have no zero-point term. A top is a path's highest saddle, and its barrier counts from the lowest minimum found before it, inside the film. A lowest value is among the few bonds that DFT repeated, and a typical one is a mean over about three near the potential's median. Energies over the free gas include the strain of making room in a cell of fixed volume, which a surface would spare, and which can outweigh the bonds' own energies in a dense film or for a large molecule. At a metal, Y usually ends among several cations, of which M is only one and needn't be the nearest, so a film's different bonds can give much the same products. In a silicate X may have no second Si, so that the reaction there cuts no bridge between two Si. These reactions missed our thin check against measurements: the lowest energies of reaction were about 1.1 eV (530%) too low, the measured ones lay between our lowest and typical ones, and one of three orders was wrong. In small molecules all four functionals put such tops about 0.2 eV (15%) under CCSD(T)'s, so their agreement doesn't bound the error. A typical value is also unsure by about 0.2 eV (11 to 27%), from the choice of bonds. In films with a metal, a harder search moved values by up to 0.4 eV (about half their size), and a large molecule's typical ones by far more."], "members": [{"member": "B–O", "note": "It's over 3 bonds.", "r²SCAN+rVV10": 0.95, "r²SCAN": 1.2, "rev-vdW-DF2": 0.96, "PBE0-D3(BJ)": 0.98}, {"member": "P=O", "note": "It's over 3 bonds. M and X stay bonded at 3 of them.", "r²SCAN+rVV10": 1.25, "r²SCAN": 1.51, "rev-vdW-DF2": 1.26, "PBE0-D3(BJ)": 1.29}, {"member": "P–O", "note": "It's over 3 bonds. A doubt at one of them: The path's stretches weren't all joined by saddles' own descents, so it may have a further hump. A doubt at one of them: The path's stretches weren't all joined by saddles' own descents, so it may have a further hump. A doubt at one of them: The path's stretches weren't all joined by saddles' own descents, so it may have a further hump.", "r²SCAN+rVV10": 1.39, "r²SCAN": 1.66, "rev-vdW-DF2": 1.34, "PBE0-D3(BJ)": 1.48}, {"member": "Si–O", "note": "It's over 3 bonds. A doubt at one of them: The path's own end is only 0.17 eV under its top, so the way on to the products' lowest form may pass higher.", "r²SCAN+rVV10": 1.69, "r²SCAN": 1.95, "rev-vdW-DF2": 1.59, "PBE0-D3(BJ)": 1.76}], "agreement": {"margin": 0.1, "all methods": {"on_each_member's_sign": {"agree": 4, "disagree": 0}, "on_each_pair's_order": {"agree": 5, "disagree": 0, "too_close_to_tell": 1}}, "r²SCAN against r²SCAN+rVV10": {"on_each_member's_sign": {"agree": 4, "disagree": 0}, "on_each_pair's_order": {"agree": 6, "disagree": 0}, "mean_difference": 0.26, "mean_absolute_difference_as_percent_of_the_mean_size": 19.7, "mean_absolute_difference_in_changes_between_members_as_percent_of_their_mean_size": 2.5}, "rev-vdW-DF2 against r²SCAN+rVV10": {"on_each_member's_sign": {"agree": 4, "disagree": 0}, "on_each_pair's_order": {"agree": 5, "disagree": 0, "too_close_to_tell": 1}, "mean_difference": -0.0325, "mean_absolute_difference_as_percent_of_the_mean_size": 3.2, "mean_absolute_difference_in_changes_between_members_as_percent_of_their_mean_size": 16.5}, "PBE0-D3(BJ) against r²SCAN+rVV10": {"on_each_member's_sign": {"agree": 4, "disagree": 0}, "on_each_pair's_order": {"agree": 6, "disagree": 0}, "mean_difference": 0.0575, "mean_absolute_difference_as_percent_of_the_mean_size": 4.4, "mean_absolute_difference_in_changes_between_members_as_percent_of_their_mean_size": 8.9}}}, {"quantity": "a typical barrier, in eV", "methods_and_checks": ["Plane-wave PAW DFT in VASP 6.6.1, at Γ, in periodic amorphous cells with no surface, which a learned potential quenched or annealed and DFT relaxed. The learned potential PET-MAD searched the bonds, and r²SCAN+rVV10 repeated a few. The other methods are single points at its structures. A molecule H–Y splits across a bond M–X, to give M–Y and X–H. It reacts, with no second one to help it, and energies have no zero-point term. A top is a path's highest saddle, and its barrier counts from the lowest minimum found before it, inside the film. A lowest value is among the few bonds that DFT repeated, and a typical one is a mean over about three near the potential's median. Energies over the free gas include the strain of making room in a cell of fixed volume, which a surface would spare, and which can outweigh the bonds' own energies in a dense film or for a large molecule. At a metal, Y usually ends among several cations, of which M is only one and needn't be the nearest, so a film's different bonds can give much the same products. In a silicate X may have no second Si, so that the reaction there cuts no bridge between two Si. These reactions missed our thin check against measurements: the lowest energies of reaction were about 1.1 eV (530%) too low, the measured ones lay between our lowest and typical ones, and one of three orders was wrong. In small molecules all four functionals put such tops about 0.2 eV (15%) under CCSD(T)'s, so their agreement doesn't bound the error. A typical value is also unsure by about 0.2 eV (11 to 27%), from the choice of bonds. In films with a metal, a harder search moved values by up to 0.4 eV (about half their size), and a large molecule's typical ones by far more."], "members": [{"member": "B–O", "note": "It's over 3 bonds.", "r²SCAN+rVV10": 1.75, "r²SCAN": 1.74, "rev-vdW-DF2": 1.71, "PBE0-D3(BJ)": 1.76}, {"member": "P=O", "note": "It's over 3 bonds. M and X stay bonded at 3 of them.", "r²SCAN+rVV10": 1.92, "r²SCAN": 1.93, "rev-vdW-DF2": 1.89, "PBE0-D3(BJ)": 1.92}, {"member": "P–O", "note": "It's over 3 bonds. A doubt at one of them: The path's stretches weren't all joined by saddles' own descents, so it may have a further hump. A doubt at one of them: The path's stretches weren't all joined by saddles' own descents, so it may have a further hump. A doubt at one of them: The path's stretches weren't all joined by saddles' own descents, so it may have a further hump.", "r²SCAN+rVV10": 1.96, "r²SCAN": 1.98, "rev-vdW-DF2": 1.82, "PBE0-D3(BJ)": 2.06}, {"member": "Si–O", "note": "It's over 3 bonds. A doubt at one of them: The path's own end is only 0.17 eV under its top, so the way on to the products' lowest form may pass higher.", "r²SCAN+rVV10": 2.31, "r²SCAN": 2.33, "rev-vdW-DF2": 2.17, "PBE0-D3(BJ)": 2.36}], "agreement": {"margin": 0.1, "all methods": {"on_each_member's_sign": {"agree": 4, "disagree": 0}, "on_each_pair's_order": {"agree": 5, "disagree": 0, "too_close_to_tell": 1}}, "r²SCAN against r²SCAN+rVV10": {"on_each_member's_sign": {"agree": 4, "disagree": 0}, "on_each_pair's_order": {"agree": 5, "disagree": 0, "too_close_to_tell": 1}, "mean_difference": 0.01, "mean_absolute_difference_as_percent_of_the_mean_size": 0.8, "mean_absolute_difference_in_changes_between_members_as_percent_of_their_mean_size": 5.8}, "rev-vdW-DF2 against r²SCAN+rVV10": {"on_each_member's_sign": {"agree": 4, "disagree": 0}, "on_each_pair's_order": {"agree": 5, "disagree": 0, "too_close_to_tell": 1}, "mean_difference": -0.0875, "mean_absolute_difference_as_percent_of_the_mean_size": 4.4, "mean_absolute_difference_in_changes_between_members_as_percent_of_their_mean_size": 25.0}, "PBE0-D3(BJ) against r²SCAN+rVV10": {"on_each_member's_sign": {"agree": 4, "disagree": 0}, "on_each_pair's_order": {"agree": 5, "disagree": 0, "too_close_to_tell": 1}, "mean_difference": 0.04, "mean_absolute_difference_as_percent_of_the_mean_size": 2.0, "mean_absolute_difference_in_changes_between_members_as_percent_of_their_mean_size": 19.8}}}, {"quantity": "a typical energy of reaction, in eV", "methods_and_checks": ["Plane-wave PAW DFT in VASP 6.6.1, at Γ, in periodic amorphous cells with no surface, which a learned potential quenched or annealed and DFT relaxed. The learned potential PET-MAD searched the bonds, and r²SCAN+rVV10 repeated a few. The other methods are single points at its structures. A molecule H–Y splits across a bond M–X, to give M–Y and X–H. It reacts, with no second one to help it, and energies have no zero-point term. A top is a path's highest saddle, and its barrier counts from the lowest minimum found before it, inside the film. A lowest value is among the few bonds that DFT repeated, and a typical one is a mean over about three near the potential's median. Energies over the free gas include the strain of making room in a cell of fixed volume, which a surface would spare, and which can outweigh the bonds' own energies in a dense film or for a large molecule. At a metal, Y usually ends among several cations, of which M is only one and needn't be the nearest, so a film's different bonds can give much the same products. In a silicate X may have no second Si, so that the reaction there cuts no bridge between two Si. These reactions missed our thin check against measurements: the lowest energies of reaction were about 1.1 eV (530%) too low, the measured ones lay between our lowest and typical ones, and one of three orders was wrong. In small molecules all four functionals put such tops about 0.2 eV (15%) under CCSD(T)'s, so their agreement doesn't bound the error. A typical value is also unsure by about 0.2 eV (11 to 27%), from the choice of bonds. In films with a metal, a harder search moved values by up to 0.4 eV (about half their size), and a large molecule's typical ones by far more."], "members": [{"member": "B–O", "note": "It's over 3 bonds.", "r²SCAN+rVV10": 0.1, "r²SCAN": 0.35, "rev-vdW-DF2": 0.2, "PBE0-D3(BJ)": 0.14}, {"member": "P=O", "note": "It's over 3 bonds. M and X stay bonded at 3 of them.", "r²SCAN+rVV10": 0.4, "r²SCAN": 0.65, "rev-vdW-DF2": 0.45, "PBE0-D3(BJ)": 0.4}, {"member": "P–O", "note": "It's over 3 bonds.", "r²SCAN+rVV10": -0.06, "r²SCAN": 0.19, "rev-vdW-DF2": -0.03, "PBE0-D3(BJ)": -0.03}, {"member": "Si–O", "note": "It's over 3 bonds.", "r²SCAN+rVV10": 0.75, "r²SCAN": 1.02, "rev-vdW-DF2": 0.77, "PBE0-D3(BJ)": 0.79}], "agreement": {"margin": 0.1, "all methods": {"on_each_member's_sign": {"agree": 2, "disagree": 0, "too_close_to_tell": 2}, "on_each_pair's_order": {"agree": 6, "disagree": 0}}, "r²SCAN against r²SCAN+rVV10": {"on_each_member's_sign": {"agree": 2, "disagree": 0, "too_close_to_tell": 2}, "on_each_pair's_order": {"agree": 6, "disagree": 0}, "mean_difference": 0.255, "mean_absolute_difference_as_percent_of_the_mean_size": 77.9, "mean_absolute_difference_in_changes_between_members_as_percent_of_their_mean_size": 2.2}, "rev-vdW-DF2 against r²SCAN+rVV10": {"on_each_member's_sign": {"agree": 2, "disagree": 0, "too_close_to_tell": 2}, "on_each_pair's_order": {"agree": 6, "disagree": 0}, "mean_difference": 0.05, "mean_absolute_difference_as_percent_of_the_mean_size": 15.3, "mean_absolute_difference_in_changes_between_members_as_percent_of_their_mean_size": 9.5}, "PBE0-D3(BJ) against r²SCAN+rVV10": {"on_each_member's_sign": {"agree": 2, "disagree": 0, "too_close_to_tell": 2}, "on_each_pair's_order": {"agree": 6, "disagree": 0}, "mean_difference": 0.0275, "mean_absolute_difference_as_percent_of_the_mean_size": 8.4, "mean_absolute_difference_in_changes_between_members_as_percent_of_their_mean_size": 4.8}}}]}